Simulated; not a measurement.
{"formula": "Cu2TaGe", "space_group": "P4/mmm", "property": "Bader charges", "method": {"name": "r²SCAN, with Bader's analysis of the density", "program": "our DFT code", "known_error": "In our tests on over 100 crystals, our DFT code's and VASP's mean charges of an element differed by 0.01 e in the median, and by about 0.3 e at most, in perchlorates, where our DFT code's match a calculation with all the electrons."}, "notes": ["A Bader charge is not an oxidation state: in a salt it's usually smaller, and in an alloy it also counts how the atoms share the space.", "Our own script averages the atoms' charges, and gives any maximum of the density on a bond between two like atoms of a non-metal or metalloid to those atoms.", "Electrons between the atoms, as in an electride, count as an atom's unless the density has a maximum there.", "The values leave out spin–orbit coupling."], "values": {"mean_charges_e": {"Cu": -0.26, "Ta": 1.11, "Ge": -0.59}, "mean_basin_volumes_Å3": {"Cu": 12.7, "Ta": 14.2, "Ge": 16.2}}, "structure": {"cell": {"a": 3.743, "c": 3.982}, "sites": [["Cu", "2e", 0, 0.5, 0.5], ["Ta", "1a", 0, 0, 0], ["Ge", "1c", 0.5, 0.5, 0]], "relaxed_in": "r²SCAN", "starting_structure": "a calculated one from the Alexandria database"}, "ground_state": {"method": "r²SCAN", "program": "our DFT code", "energy_above_hull_meV_per_atom": 120, "magnetic_order": "none"}, "run_times": {"this_property": ["Our DFT code, r²SCAN single point with Bader charges (4 atoms, 3,718 k-points): 27 s on 4 vCPUs (Intel Xeon)."]}}